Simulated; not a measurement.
{"series": "Capture at the levels of Al_Hf–Ta_Hf in monoclinic HfO₂", "what_changes": "the charge", "about": "These values are gathered from the members' own records, and the series may have further members that aren't given here. A pair of members is compared in the methods that have both. The methods disagree on it if two put it in opposite orders, each by more than any stated margin, and it's otherwise too close to tell if one is within that margin. Signs are counted likewise. A percentage is null where the mean size is within the margin. Agreement between methods doesn't show that they're right.", "quantities": [{"quantity": "the level above the valence band, in eV", "methods_and_checks": ["DFT, in supercells of 120 to 224 sites, with the screened hybrid HSE06, r²SCAN with 1/ε∞ of exact exchange (DD-r²SCAN), the middle-range hybrid HISS and plain r²SCAN. Each has its own band edges and its own curves, along the line between the two charges' minima. A small v is a vacancy. HSE06's levels passed their lab check, missing 55 measured ones, mostly in Si, Ge and GaN, by 0.13 eV on average (10% of the gap), while HISS's and r²SCAN's failed it. HSE06's differences within a host missed by 0.14 eV, nearly their own mean size, its only three in oxides were about 0.4 eV too shallow, and no gate oxide or silicon nitride was checked."], "members": [{"member": "(+2/+1)", "note": "Its own record has further notes. It's outside the gap in r²SCAN. The search for starts, in HSE06 or r²SCAN, met a state well under its own lowest Al_Hf–Ta_Hf(+2), at this charge or another, in which the host had rearranged further or another defect had formed. That state wasn't taken as a start. The search for starts, in HSE06 or r²SCAN, met a state well under its own lowest Al_Hf–Ta_Hf(+1), at this charge or another, in which the host had rearranged further or another defect had formed. That state wasn't taken as a start.", "HSE06": 0.24, "DD-r²SCAN": 0.7, "HISS": 0.67, "r²SCAN": -0.31}, {"member": "(+1/0)", "note": "Its own record has further notes. The search for starts, in HSE06 or r²SCAN, met a state well under its own lowest Al_Hf–Ta_Hf(+1), at this charge or another, in which the host had rearranged further or another defect had formed. That state wasn't taken as a start.", "HSE06": 0.64, "DD-r²SCAN": 1.16, "HISS": 1.21, "r²SCAN": 0.01}, {"member": "(0/-1)", "HSE06": 4.86, "DD-r²SCAN": 5.26, "HISS": 5.39, "r²SCAN": 4.11}], "agreement": {"margin": 0.03, "all methods": {"on_each_pair's_order": {"agree": 3, "disagree": 0}}, "DD-r²SCAN against HSE06": {"on_each_member's_sign": {"agree": 3, "disagree": 0}, "on_each_pair's_order": {"agree": 3, "disagree": 0}, "mean_difference": 0.46, "mean_absolute_difference_as_percent_of_the_mean_size": 24.0, "mean_absolute_difference_in_changes_between_members_as_percent_of_their_mean_size": 2.6}, "HISS against HSE06": {"on_each_member's_sign": {"agree": 3, "disagree": 0}, "on_each_pair's_order": {"agree": 3, "disagree": 0}, "mean_difference": 0.51, "mean_absolute_difference_as_percent_of_the_mean_size": 26.7, "mean_absolute_difference_in_changes_between_members_as_percent_of_their_mean_size": 3.0}, "r²SCAN against HSE06": {"on_each_pair's_order": {"agree": 3, "disagree": 0}, "mean_difference": -0.643, "mean_absolute_difference_as_percent_of_the_mean_size": 33.6, "mean_absolute_difference_in_changes_between_members_as_percent_of_their_mean_size": 4.3}}}, {"quantity": "the mean of the two charges' relaxation energies, in eV", "methods_and_checks": ["DFT, in supercells of 120 to 224 sites, with the screened hybrid HSE06, r²SCAN with 1/ε∞ of exact exchange (DD-r²SCAN), the middle-range hybrid HISS and plain r²SCAN. Each has its own band edges and its own curves, along the line between the two charges' minima. A small v is a vacancy. These missed their lab check: 20 in HSE06, mostly in GaN, were too large by 0.17 eV on average (53% of their mean), as an offset and not a factor, though changes within a host were good to 28%."], "members": [{"member": "(+2/+1)", "note": "Its own record has further notes. HSE06's, DD-r²SCAN's and r²SCAN's rest on an extended curve.", "HSE06": 1.14, "DD-r²SCAN": 1.26, "HISS": 1.36, "r²SCAN": 0.59}, {"member": "(+1/0)", "note": "Its own record has further notes. HSE06's, DD-r²SCAN's, HISS's and r²SCAN's rest on an extended curve.", "HSE06": 1.23, "DD-r²SCAN": 1.41, "HISS": 1.56}, {"member": "(0/-1)", "note": "r²SCAN's rests on an extended curve.", "HSE06": 0.87, "DD-r²SCAN": 0.93, "HISS": 0.97, "r²SCAN": 0.76}]}, {"quantity": "the classical barrier to capturing a hole, in eV, where the level is in the gap and the curves give one under 2.5", "methods_and_checks": ["DFT, in supercells of 120 to 224 sites, with the screened hybrid HSE06, r²SCAN with 1/ε∞ of exact exchange (DD-r²SCAN), the middle-range hybrid HISS and plain r²SCAN. Each has its own band edges and its own curves, along the line between the two charges' minima. A small v is a vacancy. These missed their lab check: half of 16 in HSE06 were 0.12 to 2.3 eV where the measured activation energy is under 0.09, so a high one doesn't show that the real capture is slow."], "members": [{"member": "(+2/+1)", "note": "Its own record has further notes. DD-r²SCAN's rests on an extended curve.", "DD-r²SCAN": 0.05, "HISS": 0.08}, {"member": "(+1/0)", "note": "Its own record has further notes. HSE06's, DD-r²SCAN's, HISS's and r²SCAN's rest on an extended curve.", "HSE06": 0.06, "DD-r²SCAN": 0.01, "HISS": 0.02}, {"member": "(0/-1)", "note": "HSE06's is over 2.5."}]}]}